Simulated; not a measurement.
{"series": "on hydroxylated α-Al₂O₃(0001), with 15.3 bridging OH per nm²: first MCl₃ binds at O–H and loses Cl as HCl; and in this step the grafted group loses Cl as HCl to another O–H", "what_changes": "the central atom M", "about": "These values are gathered from the members' own records, and the series may have further members that aren't given here. A pair of members is compared in the methods that have both. The methods disagree on it if two put it in opposite orders, each by more than any stated margin, and it's otherwise too close to tell if one is within that margin. Signs are counted likewise. A percentage is null where the mean size is within the margin. Agreement between methods doesn't show that they're right.", "quantities": [{"quantity": "the barrier from the lowest earlier minimum on the surface to the saddle, in eV", "methods_and_checks": ["Plane-wave PAW DFT on slabs in the DFT code, with no zero-point terms. A learned potential proposed the structures, r²SCAN+rVV10 converged them, and any other method is a single point on those. This sort of step missed our check against measurements. Against 4 measured apparent activation energies, of silanes with silica's OH and of water with Al–CH₃, with zero-point terms added, r²SCAN+rVV10 was off by 0.27 eV on average (31% of their mean size), and too low in 2. On the same structures the error was 0.26 eV (30%) in HSE06-D3(BJ), 0.28 eV (33%) in rev-vdW-DF2, 0.48 eV (56%) in RPBE. Of 5 differences over 0.3 eV between those cases, r²SCAN+rVV10 had the right sign in 3, and was off by 0.45 eV (55%) on average. One reference was measured in supercritical CO₂, and one is our slope through two measured rates. No barrier of a metal precursor, or on a nitride, was checked. As a rough test of energies, one molecule's ligand exchanges in r²SCAN+rVV10 released this share of a whole cycle's measured heat, which includes the film's condensation: 72% for Al₂O₃. RPBE has no dispersion term, so can put a state that dispersion binds, as it does a large adsorbed molecule, far too high. The methods' agreement is therefore also counted without it."], "members": [{"member": "Al", "r²SCAN+rVV10": 0.53, "HSE06-D3(BJ)": 0.55, "rev-vdW-DF2": 0.53, "RPBE": 0.55, "ωB97M-V": 0.62}, {"member": "B", "r²SCAN+rVV10": 0.47, "HSE06-D3(BJ)": 0.45, "rev-vdW-DF2": 0.43, "RPBE": 0.57, "ωB97M-V": 0.51}], "agreement": {"margin": 0.03, "all methods but RPBE": {"on_each_member's_sign": {"agree": 2, "disagree": 0}, "on_each_pair's_order": {"agree": 1, "disagree": 0}}, "all methods": {"on_each_member's_sign": {"agree": 2, "disagree": 0}, "on_each_pair's_order": {"agree": 0, "disagree": 0, "too_close_to_tell": 1}}, "HSE06-D3(BJ) against r²SCAN+rVV10": {"on_each_member's_sign": {"agree": 2, "disagree": 0}, "on_each_pair's_order": {"agree": 1, "disagree": 0}, "mean_difference": 0.0, "mean_absolute_difference_as_percent_of_the_mean_size": 4.0, "mean_absolute_difference_in_changes_between_members_as_percent_of_their_mean_size": 66.7}, "rev-vdW-DF2 against r²SCAN+rVV10": {"on_each_member's_sign": {"agree": 2, "disagree": 0}, "on_each_pair's_order": {"agree": 1, "disagree": 0}, "mean_difference": -0.02, "mean_absolute_difference_as_percent_of_the_mean_size": 4.0, "mean_absolute_difference_in_changes_between_members_as_percent_of_their_mean_size": 66.7}, "ωB97M-V against r²SCAN+rVV10": {"on_each_member's_sign": {"agree": 2, "disagree": 0}, "on_each_pair's_order": {"agree": 1, "disagree": 0}, "mean_difference": 0.065, "mean_absolute_difference_as_percent_of_the_mean_size": 13.0, "mean_absolute_difference_in_changes_between_members_as_percent_of_their_mean_size": 83.3}, "RPBE against r²SCAN+rVV10": {"on_each_member's_sign": {"agree": 2, "disagree": 0}, "on_each_pair's_order": {"agree": 0, "disagree": 0, "too_close_to_tell": 1}, "mean_difference": 0.06, "mean_absolute_difference_as_percent_of_the_mean_size": 12.0, "mean_absolute_difference_in_changes_between_members_as_percent_of_their_mean_size": 133.3}}}, {"quantity": "the largest rise on the whole way from the reactants to the products, any desorption included, in eV", "methods_and_checks": ["Plane-wave PAW DFT on slabs in the DFT code, with no zero-point terms. A learned potential proposed the structures, r²SCAN+rVV10 converged them, and any other method is a single point on those. This sort of step missed our check against measurements. Against 4 measured apparent activation energies, of silanes with silica's OH and of water with Al–CH₃, with zero-point terms added, r²SCAN+rVV10 was off by 0.27 eV on average (31% of their mean size), and too low in 2. On the same structures the error was 0.26 eV (30%) in HSE06-D3(BJ), 0.28 eV (33%) in rev-vdW-DF2, 0.48 eV (56%) in RPBE. Of 5 differences over 0.3 eV between those cases, r²SCAN+rVV10 had the right sign in 3, and was off by 0.45 eV (55%) on average. One reference was measured in supercritical CO₂, and one is our slope through two measured rates. No barrier of a metal precursor, or on a nitride, was checked. As a rough test of energies, one molecule's ligand exchanges in r²SCAN+rVV10 released this share of a whole cycle's measured heat, which includes the film's condensation: 72% for Al₂O₃. RPBE has no dispersion term, so can put a state that dispersion binds, as it does a large adsorbed molecule, far too high. The methods' agreement is therefore also counted without it."], "members": [{"member": "Al", "r²SCAN+rVV10": 0.87, "HSE06-D3(BJ)": 0.89, "rev-vdW-DF2": 0.79, "RPBE": 0.55, "ωB97M-V": 0.83}, {"member": "B", "r²SCAN+rVV10": 0.63, "HSE06-D3(BJ)": 0.63, "rev-vdW-DF2": 0.59, "RPBE": 0.57, "ωB97M-V": 0.52}], "agreement": {"margin": 0.03, "all methods but RPBE": {"on_each_member's_sign": {"agree": 2, "disagree": 0}, "on_each_pair's_order": {"agree": 1, "disagree": 0}}, "all methods": {"on_each_member's_sign": {"agree": 2, "disagree": 0}, "on_each_pair's_order": {"agree": 0, "disagree": 0, "too_close_to_tell": 1}}, "HSE06-D3(BJ) against r²SCAN+rVV10": {"on_each_member's_sign": {"agree": 2, "disagree": 0}, "on_each_pair's_order": {"agree": 1, "disagree": 0}, "mean_difference": 0.01, "mean_absolute_difference_as_percent_of_the_mean_size": 1.3, "mean_absolute_difference_in_changes_between_members_as_percent_of_their_mean_size": 8.3}, "rev-vdW-DF2 against r²SCAN+rVV10": {"on_each_member's_sign": {"agree": 2, "disagree": 0}, "on_each_pair's_order": {"agree": 1, "disagree": 0}, "mean_difference": -0.06, "mean_absolute_difference_as_percent_of_the_mean_size": 8.0, "mean_absolute_difference_in_changes_between_members_as_percent_of_their_mean_size": 16.7}, "ωB97M-V against r²SCAN+rVV10": {"on_each_member's_sign": {"agree": 2, "disagree": 0}, "on_each_pair's_order": {"agree": 1, "disagree": 0}, "mean_difference": -0.075, "mean_absolute_difference_as_percent_of_the_mean_size": 10.0, "mean_absolute_difference_in_changes_between_members_as_percent_of_their_mean_size": 29.2}, "RPBE against r²SCAN+rVV10": {"on_each_member's_sign": {"agree": 2, "disagree": 0}, "on_each_pair's_order": {"agree": 0, "disagree": 0, "too_close_to_tell": 1}, "mean_difference": -0.19, "mean_absolute_difference_as_percent_of_the_mean_size": 25.3, "mean_absolute_difference_in_changes_between_members_as_percent_of_their_mean_size": 108.3}}}, {"quantity": "the reaction energy, in eV", "methods_and_checks": ["Plane-wave PAW DFT on slabs in the DFT code, with no zero-point terms. A learned potential proposed the structures, r²SCAN+rVV10 converged them, and any other method is a single point on those. This sort of step missed our check against measurements. Against 4 measured apparent activation energies, of silanes with silica's OH and of water with Al–CH₃, with zero-point terms added, r²SCAN+rVV10 was off by 0.27 eV on average (31% of their mean size), and too low in 2. On the same structures the error was 0.26 eV (30%) in HSE06-D3(BJ), 0.28 eV (33%) in rev-vdW-DF2, 0.48 eV (56%) in RPBE. Of 5 differences over 0.3 eV between those cases, r²SCAN+rVV10 had the right sign in 3, and was off by 0.45 eV (55%) on average. One reference was measured in supercritical CO₂, and one is our slope through two measured rates. No barrier of a metal precursor, or on a nitride, was checked. As a rough test of energies, one molecule's ligand exchanges in r²SCAN+rVV10 released this share of a whole cycle's measured heat, which includes the film's condensation: 72% for Al₂O₃. RPBE has no dispersion term, so can put a state that dispersion binds, as it does a large adsorbed molecule, far too high. The methods' agreement is therefore also counted without it."], "members": [{"member": "Al", "r²SCAN+rVV10": 0.79, "HSE06-D3(BJ)": 0.8, "rev-vdW-DF2": 0.71, "RPBE": 0.27, "ωB97M-V": 0.76}, {"member": "B", "r²SCAN+rVV10": -0.09, "HSE06-D3(BJ)": -0.1, "rev-vdW-DF2": -0.21, "RPBE": -0.52, "ωB97M-V": -0.17}], "agreement": {"margin": 0.03, "all methods but RPBE": {"on_each_member's_sign": {"agree": 2, "disagree": 0}, "on_each_pair's_order": {"agree": 1, "disagree": 0}}, "all methods": {"on_each_member's_sign": {"agree": 2, "disagree": 0}, "on_each_pair's_order": {"agree": 1, "disagree": 0}}, "HSE06-D3(BJ) against r²SCAN+rVV10": {"on_each_member's_sign": {"agree": 2, "disagree": 0}, "on_each_pair's_order": {"agree": 1, "disagree": 0}, "mean_difference": 0.0, "mean_absolute_difference_as_percent_of_the_mean_size": 2.3, "mean_absolute_difference_in_changes_between_members_as_percent_of_their_mean_size": 2.3}, "rev-vdW-DF2 against r²SCAN+rVV10": {"on_each_member's_sign": {"agree": 2, "disagree": 0}, "on_each_pair's_order": {"agree": 1, "disagree": 0}, "mean_difference": -0.1, "mean_absolute_difference_as_percent_of_the_mean_size": 22.7, "mean_absolute_difference_in_changes_between_members_as_percent_of_their_mean_size": 4.5}, "ωB97M-V against r²SCAN+rVV10": {"on_each_member's_sign": {"agree": 2, "disagree": 0}, "on_each_pair's_order": {"agree": 1, "disagree": 0}, "mean_difference": -0.055, "mean_absolute_difference_as_percent_of_the_mean_size": 12.5, "mean_absolute_difference_in_changes_between_members_as_percent_of_their_mean_size": 5.7}, "RPBE against r²SCAN+rVV10": {"on_each_member's_sign": {"agree": 2, "disagree": 0}, "on_each_pair's_order": {"agree": 1, "disagree": 0}, "mean_difference": -0.475, "mean_absolute_difference_as_percent_of_the_mean_size": 108.0, "mean_absolute_difference_in_changes_between_members_as_percent_of_their_mean_size": 10.2}}}]}